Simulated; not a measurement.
{"formula": "Y2Zn5Ge", "space_group": "Cmcm", "property": "relaxed structure and formation energy", "method": {"name": "r²SCAN", "program": "dft", "known_error": "On alloys and other crystals with few anions or none in our tests, it missed measured formation enthalpies by 0.05 eV per atom and volumes by 1.5% on average. Its competing phases and elements may have used any of our builds. Put on one zero, their energies agreed within 0.13 meV per atom in nine of ten, but about one magnetic run in fifty ended in another state."}, "notes": ["A learned potential took the relaxation's first steps, and DFT finished it. No distortion of lower symmetry was looked for, except any that an order of spins or orbitals brings, so the crystal may be unstable against one.", "The hull is built from a list of measured and predicted phases of these elements, in the same method. Most of those were relaxed by a learned potential and then loosely by DFT, which in a few left the potential's cell as it was.", "In our tests the cohesive energies of 22 transition metals missed by 0.4 eV per atom on average, and a compound carries its elements' errors in proportion.", "The states at the Fermi level are averaged over about 0.1 eV.", "A label such as Y1 counts that element's sites, in the structure's order.", "The formation energy is relative to hcp Y (ferromagnetic in r²SCAN, unlike the real metal; the moments lower that metal by about 40 meV per Y atom), hcp Zn and diamond Ge.", "Our list of phases has no other structure of this formula, so none was compared."], "values": {"formation_energy_eV_per_atom": -0.537, "energy_above_hull_meV_per_atom": 0, "cohesive_energy_eV_per_atom": 2.97, "band_gap_eV": 0.0, "states_at_fermi_level_per_eV_per_atom": 0.34, "unenhanced_sommerfeld_coefficient_mJ_per_K2_per_mol_of_atoms": 0.8, "density_g_per_cm3": 6.55, "volume_Å3_per_atom": 18.29, "magnetic_order": "none", "dimensions_of_bonding": 3, "is_polar": false, "nearest_neighbours_Å": {"Zn–Ge": 2.46, "Zn–Zn": 2.47, "Y–Zn": 3.01}, "neighbours": {"Y1": "10 Zn (2 at 3.09, 4 at 3.20 and 4 at 3.45 Å) and 4 Ge at 3.16 Å", "Y2": "13 Zn at 3.01 to 3.35 Å and 2 Ge at 3.14 Å", "Zn1": "1 Ge at 2.46 Å, 6 Zn (2 at 2.51 and 4 at 2.80 Å) and 5 Y (1 at 3.12 and 4 at 3.45 Å)", "Zn2": "6 Zn at 2.47 to 2.80 Å and 4 Y (2 at 3.04, 1 at 3.09 and 1 at 3.13 Å)", "Zn3": "4 Zn (2 at 2.47, 1 at 2.51 and 1 at 2.65 Å), 1 Ge at 2.51 Å and 5 Y (2 at 3.01, 2 at 3.20 and 1 at 3.35 Å)", "Ge": "3 Zn (1 at 2.46 and 2 at 2.51 Å) and 6 Y (2 at 3.14 and 4 at 3.16 Å)"}, "shortest_distances_of_other_pairs_Å": {"Y–Y": 3.83}, "lowest_mixture_of_other_formulas": [{"formula": "Y3Zn11", "space_group": "Immm", "share_of_atoms": 0.438, "formation_energy_eV_per_atom": -0.381, "structure_is_from": "the Materials Project"}, {"formula": "YZnGe", "space_group": "P6_3/mmc", "share_of_atoms": 0.375, "formation_energy_eV_per_atom": -0.776, "structure_is_from": "the Materials Project"}, {"formula": "YZn5", "space_group": "P6/mmm", "share_of_atoms": 0.188, "formation_energy_eV_per_atom": -0.345, "structure_is_from": "the Materials Project"}], "energy_above_that_mixture_meV_per_atom": -14}, "structure": {"cell": {"a": 4.248, "b": 15.769, "c": 8.74}, "sites": [["Y", "4a", 0, 0, 0], ["Y", "4c", 0, 0.1998, 0.25], ["Zn", "4c", 0, 0.3976, 0.25], ["Zn", "8f", 0, 0.187, 0.6072], ["Zn", "8f", 0, 0.3487, 0.5229], ["Ge", "4c", 0, 0.5535, 0.25]], "relaxed_in": "r²SCAN", "before_relaxation": {"source": "a calculated one from the Alexandria database", "space_group": "Cmcm", "cell": {"a": 4.285, "b": 15.88, "c": 8.833}, "sites": [["Y", "4a", 0, 0, 0], ["Y", "4c", 0, 0.1988, 0.25], ["Zn", "4c", 0, 0.3973, 0.25], ["Zn", "8f", 0, 0.1878, 0.6069], ["Zn", "8f", 0, 0.3498, 0.5238], ["Ge", "4c", 0, 0.5527, 0.25]]}}, "notes_on_the_results": {"notes": ["The relaxed crystal is itself among the listed phases, one from Alexandria.", "No lower state came from starting with parallel or opposed spins."]}, "run_times": {"relaxation_and_ground_state": ["The learned potential PET-MAD, first guess at the structure, which DFT may not use (16 atoms): 10 s on 4 vCPUs (Intel Xeon).", "r²SCAN single point, 3 runs (16 atoms): from 15 s (108 k-points, light settings) to 23 s (40 k-points, spin-polarised) on 4 vCPUs, summing to 55 s.", "r²SCAN single point, 9 runs: from 8 s (16 atoms, 108 k-points, spin-polarised, light settings) to 20 s (32 atoms, 72 k-points, spin-polarised, light settings) on 16 vCPUs (AMD EPYC), summing to 2.1 min.", "r²SCAN relaxation (16 atoms, 144 k-points, 5 steps): 13 s on 16 vCPUs (AMD EPYC).", "r²SCAN single point with band energies (16 atoms, 160 k-points, bands at 168 k-points): 20 s on 16 vCPUs (AMD EPYC).", "Together these used 47 vCPU-minutes."]}}